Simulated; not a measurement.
{"formula": "LaTmO3", "space_group": "Pnma", "property": "point defect", "of": {"defect": "interstitial Tm"}, "method": {"name": "r²SCAN supercell at one k-point, searched from several starting structures in PBEsol, relaxed in VASP, given its energies by single points in our DFT code, corrected for its size, and set against HSE06's band edges, with the 4f electrons of Tm held in the core, as many as Tm³⁺ has", "program": "VASP 6.6.1 for the supercells' structures, with our DFT code for their energies, our DFT code for the band edges and the permittivity, and pydefect 0.10.1 for the correction", "known_error": "This sort of defect wasn't checked systematically, but donors' levels deeper than 0.1 eV were 0.4 eV from measured ones on average, and anion vacancies' 0.6 eV; any level at which the 4f shell of Tm gains or loses an electron is missing, and so is any charge that needs one; formation energies were 0.5 eV off for Schottky and Frenkel pairs, nearly all in halides, and a like calculation of neutral oxygen vacancies was 0.8 eV off. All those tests but the oxygen vacancies' had VASP's energies for the supercells, and not our DFT code's. The cells weren't relaxed again in our DFT code, which would usually change the energies only slightly. A capture's relaxation and emission peak are more sensitive to that."}, "notes": ["Charges from +3 to −3 were calculated, in a supercell of 80 atoms whose images lie 11.7 Å apart. There, at one mean-value k-point, away from Γ, VASP relaxed 22 defect structures with PBEsol, and then, with r²SCAN, the best at each charge that the defect held. A relaxation stops, often at its first step in the second functional, once it is predicted to gain under 4 meV more in the first or 8 meV in the second, and that gain is counted. One that runs out of steps may have up to 50 meV left. The size correction (after Kumagai and Oba) uses a static permittivity of 27 to 38 by axis.", "Aligned by the mean electrostatic potential, HSE06's valence-band top lies 0.73 eV below r²SCAN's, and its conduction-band bottom 0.66 eV above r²SCAN's, whose gap is 5.07 eV with the supercell's settings. The 4f electrons of Tm are held in the core, so any band edge, level or trapping that they would bring is left out. Unless it is said below, a deep level stays put while those edges move, so its depth changes by that edge's shift.", "The remaining notes are on the crystal's structure and ground state.", "Tm is calculated as trivalent, with its 4f electrons held in the core, so their moment and levels are left out. Its PAW file is pslibrary's, regenerated with an added f projector that was set by agreement with VASP.", "Tm's empty 4f level may really lie below the conduction band, and narrow the gap.", "The gap in r²SCAN is usually too narrow, unless a real 4f level lies inside it."], "caution": "The crystal's structure or ground state is in some doubt; see the notes after the results.", "structure": {"cell": {"a": 6.017, "b": 8.394, "c": 5.828}, "sites": [["La", "4c", 0.0487, 0.25, 0.4854], ["Tm", "4a", 0, 0, 0], ["O", "4c", 0.4485, 0.25, 0.6212], ["O", "8d", 0.196, 0.5645, 0.6944]], "relaxed_in": "r²SCAN", "starting_structure": "a calculated one from the Materials Project"}, "values": {"host_band_gap_eV": 6.45, "stable_charges": [3, 2, 1, 0, -1, -2, -3], "transition_levels": [{"charges": "+3/+2", "above_valence_band_eV": 4.64, "below_conduction_band_eV": 1.81}, {"charges": "+2/+1", "above_valence_band_eV": 4.88, "below_conduction_band_eV": 1.57}, {"charges": "+1/0", "above_valence_band_eV": 5.01, "below_conduction_band_eV": 1.44}, {"charges": "0/-1", "above_valence_band_eV": 5.17, "below_conduction_band_eV": 1.27}, {"charges": "-1/-2", "above_valence_band_eV": 5.3, "below_conduction_band_eV": 1.14}, {"charges": "-2/-3", "above_valence_band_eV": 5.33, "below_conduction_band_eV": 1.12}], "formation_energy_with_fermi_level_at_valence_band_top_eV": {"+3": -7.72, "+2": -3.08, "+1": 1.8, "0": 6.81, "-1": 11.98, "-2": 17.29, "-3": 22.61}, "formation_energy_with_fermi_level_in_mid_gap_eV": 1.96, "growth_for_these_energies": {"favours_the_defect": "most", "chemical_potentials_from_elements_at_0_K_eV": {"Tm": -0.81}, "in_equilibrium_with": ["elemental La", "solid Tm₂O₃ from the Materials Project"]}, "opposite_growth": {"chemical_potentials_from_elements_at_0_K_eV": {"Tm": -8.41}, "in_equilibrium_with": ["O₂ gas at 1000 K and 1 bar", "solid La₂O₃ from the Materials Project"], "adds_to_formation_energy_eV": 7.6}, "unpaired_electrons_outside_4f_shells": {"+3": 0, "+2": 1, "+1": null, "0": 1, "-1": null, "-2": null, "-3": null}, "capture_of_a_carrier": {"charge_before": 2, "captures": "hole", "zero_phonon_line_eV": 4.64, "relaxation_energy_eV": 1.1, "mean_phonon_energy_meV": null, "huang_rhys_factor": null, "classical_barrier_to_nonradiative_capture_eV": null, "emission_peak_if_radiative_eV": 3.54, "emission_width_at_300_K_eV": 0.62}}, "ground_state": {"method": "r²SCAN", "program": "our DFT code", "energy_above_hull_meV_per_atom": 0, "magnetic_order_without_4f_moments": "none"}, "notes_on_the_results": {"notes": ["The formation energies and levels are from single points in our DFT code with r²SCAN, at the same k-point, on the structures that VASP relaxed: the perfect cell's and the defect's at charges of +3, +2, +1, 0, −1, −2 and −3. The elements' energies are our DFT code's too, as the chemical potentials are. The structures, the spins, the orbitals that decide which states count and the relaxation that follows a capture are VASP's. So are r²SCAN's own gap and band edges above, and the energy by which the perfect crystal traps a carrier, which therefore compares only roughly with the energies here. Our DFT code holds the 4f electrons of Tm in the core too, with an f projector that was set by agreement with VASP.", "At a charge of +3, it has 4 O at 2.03 to 2.17 Å, and one La atom has moved 0.7 Å away from it. At a charge of +2, with one unpaired electron and 82% of the atoms' spin on one La and two Tm, it has 5 O at 2.09 to 2.34 Å, and one La atom has moved 0.9 Å away from it. At a charge of +1, it has 5 O at 2.09 to 2.29 Å, and one La atom has moved 1.0 Å away from it. At a charge of 0, with one unpaired electron and 76% of the atoms' spin on one La and two Tm, it has 5 O at 2.17 to 2.44 Å and 1 La at 2.57 Å, and one La atom has moved 1.0 Å away from it. At a charge of −1, with two unpaired electrons and 75% of the atoms' spin on one La and two Tm, it has 5 O at 2.17 to 2.39 Å and 1 La at 2.62 Å, and one La atom has moved 1.0 Å away from it.", "From its element at 0 K, whatever else that would form, it costs 0.81 eV less.", "At a charge of +2 the defect can capture a hole from the valence-band top, which frees 4.64 eV. The atoms then move, and give 1.10 eV to phonons, so the emission peaks at 3.54 eV. Of that relaxation, 0.40 eV is the correction for the cell's size, mostly for the ions' polarisation beyond it. The motion and its forces are only those within the cell. By the forces that set off that motion, the phonons' mean energy is 45 meV, and so the Huang–Rhys factor is 24. That makes the band 0.52 eV wide at half its height in the cold, and 0.62 eV at 300 K. The two states' parabolas cross 2.9 eV up, which is the classical barrier to capture without light. Any error in HSE06's gap passes into these energies. The atoms' path between the two charges isn't known, so the phonons' energy, the Huang–Rhys factor and the barrier can't be trusted. This isn't the light of a transition within Tm's own d or f shells, which wasn't calculated. The hole is taken from its band's edge, though by this method it first traps itself in this crystal, by 0.45 eV, which would lower the zero-phonon line by as much. In our tests in GaN, this method's emission peaks were 0.15 to 0.9 eV too low.", "At a charge of −3 at least one starting structure didn't settle, or rearranged the whole cell, and is left out. The spin isn't settled, since with two unpaired electrons the charge of +1 lies only about 0.03 eV higher than with none; and with no unpaired electrons the charge of −1 lies only about 0.10 eV higher than with two; and with one unpaired electron the charge of −2 lies only about 0.01 eV higher than with three; and with no unpaired electrons the charge of −3 lies only about 0.14 eV higher than with two. Much of the conduction-band bottom lies on La, whose 4f levels r²SCAN misplaces, so the defect's levels are less sure than usual.", "O₂ is taken as no richer than at 1000 K and 1 bar, and all else is at 0 K. With the Fermi level less than 2.57 eV above the valence-band top its energy is below zero, so it would form until it had pushed the Fermi level back.", "The charges +1, 0, −1 and −2 are stable by 0.08 eV at most, which is within this method's error, so they may not all be stable. Its structure at a charge of −2 and −3 isn't described here, and may differ by bonds that are broken or made. Each charge's spin was chosen at a k-point that splits degenerate levels, and in PBEsol unless another came close there, so a higher one may be the true one. Only its likeliest places were calculated, so a lower one may have been missed. Only the nearest neighbours are listed, so longer bonds may be left out. HSE06 often makes so wide a gap too narrow, by a few tenths of an eV or, in the widest, by over 2 eV, so levels may lie further from one edge or both than is given, and one just inside the true gap may be missed. The edges' error also passes into the formation energies of charged states, and of those with a shallow or localised carrier.", "The remaining notes are on the crystal's structure and ground state.", "Learned potentials relaxed some other structures of this formula and put them higher, and DFT didn't calculate them, so one may still be lower."]}, "run_times": {"this_property": ["Our DFT code, r²SCAN single point (20 atoms, 36 k-points): 16 s on 4 vCPUs (Intel Xeon Platinum 8259CL).", "Our DFT code, HSE06 single point with band energies (20 atoms, 24 k-points, bands at 2 k-points): 2.2 min on 16 vCPUs (Intel Xeon).", "Our DFT code, r²SCAN single point with band energies (20 atoms, 64 k-points, bands at 4 k-points): 24 s on 4 vCPUs (Intel Xeon 6975P-C).", "Our DFT code, r²SCAN DFPT Γ-point phonons, permittivity and Born charges with their ground state (20 atoms, 36 k-points, 144-point k-mesh for the field's response in a reduced basis): 3.9 min on 16 vCPUs (AMD EPYC).", "pydefect, finite-size charge corrections, 31 runs: 2 to 3 s each on 4 vCPUs (AMD EPYC), summing to 79 s.", "Our DFT code, r²SCAN single point, 8 runs (1 k-point): from 24 s (80 atoms) to 94 s (81 atoms, spin-polarised, charged cell) on 16 vCPUs (Intel Xeon), summing to 7.4 min.", "Its runs, timed or not, include those on the perfect crystal, and any on an element, but not those behind its hull of competing phases."]}}